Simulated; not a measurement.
{"formula": "CuTi2O5", "space_group": "C2/c", "property": "relaxed structure and formation energy", "method": {"name": "r²SCAN", "program": "dft", "known_error": "On oxides and halides in our tests, it missed measured formation enthalpies by 0.07 eV per atom and volumes by 1% on average. Its competing phases and elements may have used any of our builds. Put on one zero, their energies agreed within 0.13 meV per atom in nine of ten, but about one magnetic run in fifty ended in another state."}, "notes": ["A learned potential took the relaxation's first steps, and DFT finished it. No distortion of lower symmetry was looked for, except any that an order of spins or orbitals brings, so the crystal may be unstable against one.", "The hull is built from a list of measured and predicted phases of these elements, in the same method. Most of those were relaxed by a learned potential and then loosely by DFT, which in a few left the potential's cell as it was.", "In our tests the cohesive energies of 22 transition metals missed by 0.4 eV per atom on average, and a compound carries its elements' errors in proportion.", "A label such as O1 counts that element's sites, in the structure's order.", "The formation energy is relative to fcc Cu, ω-Ti (lower in r²SCAN than its usual form) and O₂ molecules.", "Our list of phases has no other structure of this formula, so none was compared.", "r²SCAN can choose the wrong magnetic order, or give one to a crystal that really has none."], "caution": "Some of these results are doubtful; see the notes after them.", "structure": {"cell": {"a": 10.353, "b": 4.993, "c": 6.898, "beta": 108.91}, "sites": [["Cu", "4a", 0, 0, 0], ["Ti", "8f", 0.1349, 0.4805, 0.2239], ["O", "4e", 0, 0.1934, 0.25], ["O", "8f", 0.0813, 0.3493, 0.9429], ["O", "8f", 0.206, 0.1915, 0.6669]], "relaxed_in": "r²SCAN", "before_relaxation": {"source": "a calculated one from the Open Quantum Materials Database", "space_group": "C2/c", "cell": {"a": 10.247, "b": 5.025, "c": 6.943, "beta": 109.7}, "sites": [["Cu", "4a", 0, 0, 0], ["Ti", "8f", 0.1334, 0.4839, 0.2224], ["O", "4e", 0, 0.1973, 0.25], ["O", "8f", 0.0813, 0.3459, 0.9427], ["O", "8f", 0.2017, 0.1862, 0.6621]]}}, "values": {"formation_energy_eV_per_atom": -2.626, "energy_above_hull_meV_per_atom": 62, "cohesive_energy_eV_per_atom": 6.06, "band_gap_eV": 1.03, "gap_is_direct": false, "least_direct_gap_eV": 1.09, "density_g_per_cm3": 4.71, "volume_Å3_per_atom": 10.54, "magnetic_order": "antiferromagnetic", "kind_of_order_is_decided_in_this_method": true, "net_moment_μB_per_formula_unit": 0.0, "dimensions_of_bonding": 3, "is_polar": false, "nearest_neighbours_Å": {"Ti–O": 1.79, "Cu–O": 1.98}, "neighbours": {"Cu": "6 O (2 at 1.98, 2 at 2.03 and 2 at 2.28 Å) [CuO₆ octahedron, uneven bonds, angles 82 to 98°]", "Ti": "6 O (5 at 1.79 to 2.05 and 1 at 2.32 Å) [TiO₆ octahedron, uneven bonds, angles 73 to 110°]", "O1": "2 Cu at 1.98 Å and 2 Ti at 2.05 Å", "O2": "3 Ti (1 at 1.95, 1 at 1.96 and 1 at 2.32 Å) and 1 Cu at 2.03 Å", "O3": "2 Ti at 1.79 and 1.89 Å (134° apart) and 1 Cu at 2.28 Å"}, "shortest_distances_of_other_pairs_Å": {"Ti–Ti": 2.93, "Cu–Ti": 2.95, "Cu–Cu": 3.45}, "lowest_mixture_of_other_formulas": [{"formula": "TiO2", "space_group": "I4_1/amd", "share_of_atoms": 0.75, "formation_energy_eV_per_atom": -3.326, "structure_is_from": "the Materials Project"}, {"formula": "CuO", "space_group": "C2/c", "share_of_atoms": 0.25, "formation_energy_eV_per_atom": -0.771, "structure_is_from": "the Materials Project"}], "energy_above_that_mixture_meV_per_atom": 62}, "notes_on_the_results": {"notes": ["Through its 6 O, Cu shares edges with 4 Ti, and corners with 2 Cu (Cu–O–Cu 121°) and 6 Ti. Through its 6 O, Ti shares a face with 1 Ti, edges with 2 Cu and 1 Ti, and corners with 3 Cu and 4 Ti (Ti–O–Ti 124 to 134°).", "The TiO₂ in the mixture lies 14 meV per atom below its usual form, which is in space group P4_2/mnm (COD 9001681).", "The relaxed crystal is itself among the listed phases, one from OQMD.", "The band gap is indirect, from the zone-boundary point k = (1, 0, 0) to a point near k = (0.57, 0.14, −0.4). The least direct gap lies at a point near k = (0.79, 0, 0.24). Here k is in the reciprocal axes of the conventional cell.", "Without a U, the gap in r²SCAN of a compound with moments on an open d shell can be several times too narrow."]}, "run_times": {"relaxation_and_ground_state": ["The learned potential PET-MAD, first guess at the structure, which DFT may not use (16 atoms): 10 s on 4 vCPUs (Intel Xeon).", "r²SCAN single point, 2 runs (16 atoms): 9 s (120 k-points, light settings) and 15 s (72 k-points, spin-polarised) on 4 vCPUs (AMD EPYC).", "r²SCAN single point, 16 runs (spin-polarised): from 5 s (16 atoms, 120 k-points, light settings) to 28 s (32 atoms, 60 k-points, light settings) on 16 vCPUs (AMD EPYC), summing to 3.2 min.", "r²SCAN relaxation, 2 runs (16 atoms, spin-polarised): 11 s (72 k-points, 6 steps) and 16 s (120 k-points, 7 steps) on 16 vCPUs (AMD EPYC).", "r²SCAN single point with band energies, 3 runs (16 atoms, 240 k-points, spin-polarised): from 18 s (bands at 45 k-points) to 23 s (bands at 198 k-points) on 16 vCPUs (AMD EPYC), summing to 61 s.", "Together these used 77 vCPU-minutes."]}}